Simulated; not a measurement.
{"material": "amorphous SiO₂/largely crystalline HfO₂ with an oxide layer of 75% Ti and 25% W", "family": "dipole layers between amorphous silica and largely crystalline hafnia", "design": {"dopant": "W", "codopant": "Ti", "share": 75}, "added_cations_1e14_per_cm2": {"Ti": 5.44, "W": 1.81}, "method": "Learned potentials made this structure. NEP89 quenched the two films, and PET-MAD relaxed them, and then, with every mass set to 25 u, melted the middle of the stack at 5000 K, held it at 3200 K for 4.5 ps, cooled it to 1400 K in 9 ps and then to 100 K, and relaxed it. r²SCAN at 500 eV (PAW, Γ point, dipole correction) then relaxed it for up to 12 steps, towards 0.12 eV/Å. Atoms tagged 0 stayed where the potentials put them, and those tagged 2 moved as one body. The undoped stacks' and crystalline oxides' values were calculated beforehand in the DFT code, with the same PAW files. A threshold shift is the vacuum step of a blank, which is the same stack with a layer of HfO₂, less this stack's.", "check_against_measurements": "This method missed its check: for six elements, differences between mean shifts were 0.32 V off, where 0.25 was allowed and predicting no change gives 0.44. That supports a large change's direction, and not its size. The other quantities are unchecked. Measured with Ti alone, in other stacks: about +0.25 V for 1 nm of its oxide (Maeng et al., Applied Physics Letters 96, 082905, 2010). No measured shift was compared for W.", "limits": "There is no silicon channel, gate metal or fixed charge, and the layer was put at the interface by hand. The potentials have no explicit long-range electrostatics. PET-MAD's energies favour large dipoles more than r²SCAN's do, so it probably exaggerates differences between layers. The slab's free faces can set its gap. The melt's height is fixed by an assumed volume for each oxide, which the added thickness mostly repeats.", "note": "This is one small glass. Its step scatters from glass to glass by 0.6 to 1.2 V, depending on the layer, so only the mean of many is a prediction. A state's shares are as the DFT code divides it among the atoms, and another division would give other shares.", "zero_of_the_shifts": "The blank only adds HfO₂ to HfO₂, which should shift nothing, yet its vacuum step lies 0.26 ± 0.05 V from that of the stack with no layer, for an unknown cause. So the zero of these shifts is unsure by about that much, and those from the blank were mostly more negative than the measured ones. This layer's mean shift is negative from the blank and positive from the stack with no layer, so the calculation doesn't show which way it moves a threshold.", "threshold_shift_of_all_cells_V": {"mean": -0.244, "standard_error": 0.078, "cells": 125, "mean_from_the_stack_with_no_layer": 0.011}, "r2SCAN": {"vacuum_step_hafnia_less_silica_eV": -2.515, "slab_gap_eV": 2.513, "highest_filled_state_shares": {"Si": 0.03, "O": 0.95, "Hf": 0.0, "Ti": 0.01, "W": 0.0}, "lowest_empty_state_shares": {"Si": 0.0, "O": 0.22, "Hf": 0.02, "Ti": 0.61, "W": 0.15}, "threshold_shift_V": 1.664, "largest_force_left_eV_per_angstrom": 1.754, "dopants": {"Ti": {"effective_coordination_number": 4.4, "oxygen_bond_angstrom": 1.876, "share_of_its_oxygens_on_Si": 0.39, "share_of_its_oxygens_on_Hf": 0.39}, "W": {"effective_coordination_number": 4.33, "oxygen_bond_angstrom": 1.829, "share_of_its_oxygens_on_Si": 0.0, "share_of_its_oxygens_on_Hf": 0.5}}, "Si_O_Si_bridges": 44, "oxygens_on_one_Si": 9, "O_O_bonds": 0}, "structure_from_the_learned_potentials": {"cell_angstrom": [10.5, 10.5, 29.0], "elements": "Si O Si O O O O O O Si O O O O Si Si O Si O Si O O O O Si O Si Si O O Si O O Si Si Si O O O Si O Si O O O Si Si Si Si O O O O O O O O O O O Si Si O O Si O O Si O O O O O O O Hf Hf O O Hf O O O Hf O O Hf O Hf O O Hf O Hf O O Hf Hf O O Hf O O Hf O O O O Hf Hf Hf O O O O O Hf O Hf O O O O O O O O Hf Hf O O O Hf Hf Hf O O O O O O Hf Hf O O O O O Ti W Ti O W O O Ti O Ti O O O O O Ti O O O O Ti O", "tags": "00010100001101010001111001111001111101100101001000011001000111011110001111212111112121212121211111221211212122221112212222211211122122121222122211111111111111111111111111", "positions_angstrom": [[9.522, 5.212, 6.244], [1.116, 10.161, 7.454], [8.882, 2.516, 6.237], [0.107, 1.294, 13.558], [2.77, 6.05, 5.412], [7.549, 2.046, 12.816], [8.828, 3.955, 5.46], [6.67, 3.954, 8.81], [2.35, 8.626, 5.529], [1.227, 9.735, 5.865], [9.975, 8.116, 12.205], [9.053, 3.786, 14.098], [7.623, 1.512, 5.97], [4.746, 8.097, 10.058], [9.323, 7.994, 6.184], [3.197, 4.447, 9.01], [2.025, 3.406, 5.149], [4.542, 7.228, 8.695], [2.175, 1.933, 7.2], [0.939, 2.451, 12.729], [8.252, 0.909, 10.584], [0.567, 1.867, 9.192], [0.094, 3.129, 11.562], [5.944, 7.46, 7.876], [6.15, 8.318, 6.496], [2.208, 1.856, 11.938], [8.689, 7.214, 11.73], [9.94, 7.792, 9.3], [2.685, 0.485, 9.553], [8.635, 5.38, 7.612], [1.447, 2.0, 5.742], [6.628, 9.568, 9.756], [5.986, 2.178, 10.722], [5.964, 8.773, 11.046], [7.644, 2.951, 14.118], [0.337, 3.312, 9.964], [1.71, 0.561, 5.022], [4.16, 3.172, 9.298], [3.747, 10.409, 11.985], [3.375, 7.465, 5.98], [9.518, 6.581, 5.401], [6.99, 1.231, 11.557], [7.717, 8.217, 6.076], [4.077, 5.776, 9.348], [3.365, 7.484, 7.605], [2.111, 4.739, 6.125], [0.919, 8.382, 11.487], [8.258, 4.146, 8.587], [6.875, 0.624, 7.136], [3.033, 4.495, 7.421], [9.944, 7.774, 7.69], [6.269, 10.352, 12.065], [9.422, 4.112, 9.73], [5.924, 9.937, 6.588], [8.842, 2.826, 7.835], [9.368, 9.233, 9.767], [4.935, 7.755, 5.525], [0.576, 4.932, 6.624], [10.242, 9.147, 5.495], [0.926, 7.792, 9.952], [8.101, 10.165, 9.553], [5.69, 2.691, 9.221], [5.98, 1.523, 8.129], [9.089, 6.709, 10.201], [2.474, 0.434, 11.19], [8.455, 6.208, 13.002], [7.288, 7.926, 11.512], [1.67, 0.915, 8.352], [10.326, 1.927, 5.865], [8.086, 10.448, 7.981], [1.715, 4.214, 9.688], [1.206, 9.969, 11.472], [8.34, 1.114, 20.248], [6.599, 4.228, 14.124], [1.48, 4.622, 23.974], [1.829, 9.99, 17.632], [8.486, 6.067, 22.444], [1.583, 8.011, 16.832], [4.778, 10.483, 16.554], [10.083, 0.183, 19.81], [3.301, 8.918, 18.516], [0.635, 9.091, 19.06], [6.729, 2.232, 21.968], [3.098, 2.121, 19.882], [1.474, 2.179, 23.911], [5.02, 6.132, 20.254], [3.229, 3.474, 23.55], [1.585, 6.628, 20.322], [6.73, 3.481, 23.554], [1.78, 3.343, 19.16], [4.984, 9.873, 23.97], [10.298, 7.392, 19.787], [10.227, 7.474, 21.953], [3.439, 7.364, 19.783], [4.683, 3.394, 19.619], [1.439, 0.834, 20.407], [5.467, 1.783, 16.109], [4.978, 10.208, 18.486], [6.734, 10.201, 22.157], [8.486, 9.879, 23.968], [6.627, 2.254, 19.794], [3.234, 4.945, 22.158], [3.195, 6.083, 15.66], [7.018, 7.759, 19.741], [10.23, 10.2, 22.147], [0.256, 0.973, 18.091], [3.228, 2.224, 21.962], [3.664, 8.892, 14.339], [4.984, 0.816, 22.448], [10.234, 8.728, 23.536], [1.481, 0.813, 22.436], [10.222, 2.228, 21.956], [6.262, 1.354, 18.073], [10.42, 2.516, 16.047], [8.74, 8.884, 19.847], [8.482, 2.186, 23.92], [4.984, 6.064, 22.447], [8.54, 6.25, 20.185], [3.235, 8.727, 23.54], [6.744, 7.48, 21.962], [3.237, 7.473, 21.958], [3.236, 10.197, 22.15], [4.978, 4.625, 23.978], [6.187, 6.461, 15.208], [3.325, 6.038, 18.218], [1.483, 7.431, 23.906], [4.986, 0.94, 20.292], [8.526, 5.224, 18.183], [5.143, 4.96, 18.486], [8.493, 7.436, 23.919], [6.733, 4.952, 22.165], [4.809, 1.328, 14.279], [8.481, 0.82, 22.442], [1.483, 6.059, 22.44], [4.876, 5.097, 14.871], [4.976, 2.182, 23.924], [8.968, 10.272, 15.928], [4.989, 7.432, 23.917], [8.483, 4.63, 23.975], [10.232, 4.946, 22.154], [5.294, 8.685, 19.88], [6.739, 8.729, 23.546], [10.229, 3.476, 23.546], [1.484, 9.873, 23.961], [1.401, 0.057, 15.759], [10.278, 6.37, 18.083], [8.656, 5.067, 16.188], [8.405, 7.602, 15.529], [7.841, 5.812, 14.672], [1.696, 6.258, 16.595], [10.416, 0.848, 15.288], [9.566, 3.57, 18.667], [7.6, 9.092, 15.999], [0.564, 6.079, 15.178], [1.283, 3.588, 13.881], [0.082, 4.195, 15.094], [7.0, 3.967, 18.853], [4.751, 10.146, 13.497], [6.495, 9.537, 14.735], [7.326, 2.088, 15.44], [5.112, 8.331, 12.444], [6.868, 9.048, 17.697], [2.071, 7.596, 12.28], [3.645, 7.529, 13.12], [4.086, 5.75, 13.237], [3.17, 0.946, 18.264], [4.904, 3.809, 16.587], [1.181, 4.406, 16.848], [0.511, 2.941, 17.957], [6.74, 6.389, 18.228]]}, "structure_after_r2SCAN": {"cell_angstrom": [10.5, 10.5, 29.0], "elements": "Si O Si O O O O O O Si O O O O Si Si O Si O Si O O O O Si O Si Si O O Si O O Si Si Si O O O Si O Si O O O Si Si Si Si O O O O O O O O O O O Si Si O O Si O O Si O O O O O O O Hf Hf O O Hf O O O Hf O O Hf O Hf O O Hf O Hf O O Hf Hf O O Hf O O Hf O O O O Hf Hf Hf O O O O O Hf O Hf O O O O O O O O Hf Hf O O O Hf Hf Hf O O O O O O Hf Hf O O O O O Ti W Ti O W O O Ti O Ti O O O O O Ti O O O O Ti O", "tags": "00010100001101010001111001111001111101100101001000011001000111011110001111212111112121212121211111221211212122221112212222211211122122121222122211111111111111111111111111", "positions_angstrom": [[9.522, 5.212, 6.244], [1.116, 10.161, 7.454], [8.882, 2.516, 6.237], [0.158, 1.112, 13.507], [2.77, 6.05, 5.412], [7.469, 2.06, 12.738], [8.828, 3.955, 5.46], [6.67, 3.954, 8.81], [2.35, 8.626, 5.529], [1.227, 9.735, 5.865], [10.104, 7.901, 12.208], [9.108, 3.68, 13.991], [7.623, 1.512, 5.97], [4.758, 8.091, 10.061], [9.323, 7.994, 6.184], [3.189, 4.447, 9.008], [2.025, 3.406, 5.149], [4.542, 7.228, 8.695], [2.175, 1.933, 7.2], [0.983, 2.269, 12.66], [8.273, 0.881, 10.57], [0.569, 1.843, 9.187], [0.132, 3.03, 11.555], [5.944, 7.46, 7.876], [6.15, 8.318, 6.496], [2.25, 1.693, 11.878], [8.746, 7.117, 11.725], [9.955, 7.724, 9.297], [2.694, 0.413, 9.533], [8.635, 5.38, 7.612], [1.447, 2.0, 5.742], [6.604, 9.587, 9.693], [5.949, 2.111, 10.683], [6.027, 8.725, 11.001], [7.677, 2.894, 14.057], [0.342, 3.284, 9.96], [1.71, 0.561, 5.022], [4.152, 3.172, 9.285], [3.815, 10.271, 12.012], [3.375, 7.465, 5.98], [9.518, 6.581, 5.401], [6.977, 1.183, 11.493], [7.717, 8.217, 6.076], [4.068, 5.777, 9.359], [3.365, 7.484, 7.605], [2.111, 4.739, 6.125], [1.038, 8.166, 11.462], [8.258, 4.146, 8.587], [6.875, 0.624, 7.136], [3.033, 4.495, 7.421], [9.944, 7.774, 7.69], [6.297, 10.282, 12.026], [9.416, 4.073, 9.749], [5.924, 9.937, 6.588], [8.842, 2.826, 7.835], [9.362, 9.156, 9.8], [4.935, 7.755, 5.525], [0.576, 4.932, 6.624], [10.242, 9.147, 5.495], [0.966, 7.674, 9.901], [8.124, 10.13, 9.537], [5.679, 2.691, 9.201], [5.98, 1.523, 8.129], [9.136, 6.601, 10.19], [2.551, 0.264, 11.166], [8.386, 6.132, 13.013], [7.415, 7.943, 11.426], [1.67, 0.915, 8.352], [10.326, 1.927, 5.865], [8.086, 10.448, 7.981], [1.71, 4.196, 9.695], [1.319, 9.757, 11.464], [9.005, 0.794, 20.157], [6.674, 4.183, 14.273], [2.172, 4.283, 23.881], [2.374, 9.74, 17.456], [9.177, 5.728, 22.351], [1.614, 8.036, 16.441], [5.841, 9.897, 16.386], [10.759, -0.084, 19.739], [3.874, 8.567, 18.274], [1.307, 8.83, 19.0], [7.42, 1.892, 21.875], [3.804, 1.744, 19.704], [2.165, 1.839, 23.818], [5.797, 5.829, 20.285], [3.921, 3.135, 23.457], [2.243, 6.306, 20.174], [7.422, 3.142, 23.462], [2.649, 2.948, 18.662], [5.675, 9.533, 23.878], [10.956, 7.145, 19.739], [10.919, 7.135, 21.86], [4.156, 7.039, 19.649], [5.408, 3.036, 19.709], [2.17, 0.563, 20.277], [5.821, 1.494, 16.163], [5.622, 9.759, 18.392], [7.425, 9.862, 22.064], [9.178, 9.54, 23.876], [7.265, 1.873, 19.718], [3.925, 4.606, 22.066], [3.111, 5.856, 15.897], [7.651, 7.46, 19.675], [10.922, 9.861, 22.054], [0.867, 0.715, 18.021], [3.92, 1.885, 21.87], [3.814, 8.707, 14.347], [5.675, 0.476, 22.356], [10.925, 8.389, 23.444], [2.173, 0.473, 22.343], [10.914, 1.889, 21.864], [6.798, 1.046, 18.007], [10.577, 2.265, 16.02], [9.408, 8.581, 19.848], [9.173, 1.847, 23.827], [5.675, 5.724, 22.354], [9.248, 5.947, 20.1], [3.926, 8.387, 23.448], [7.435, 7.14, 21.869], [3.928, 7.133, 21.865], [3.927, 9.858, 22.057], [5.669, 4.285, 23.886], [6.392, 6.33, 15.528], [4.379, 5.766, 18.206], [2.174, 7.092, 23.813], [5.604, 0.536, 20.192], [9.143, 4.893, 18.178], [5.879, 4.606, 18.561], [9.185, 7.096, 23.826], [7.424, 4.612, 22.072], [4.929, 1.085, 14.408], [9.173, 0.48, 22.349], [2.174, 5.719, 22.347], [5.002, 5.042, 15.236], [5.668, 1.842, 23.831], [9.152, 10.038, 15.877], [5.68, 7.093, 23.824], [9.174, 4.29, 23.882], [10.924, 4.606, 22.062], [5.865, 8.326, 19.856], [7.43, 8.39, 23.454], [10.92, 3.136, 23.453], [2.176, 9.533, 23.868], [1.768, 0.05, 15.667], [10.755, 6.28, 17.884], [8.99, 4.854, 16.158], [8.634, 7.468, 15.541], [8.0, 5.715, 14.748], [1.421, 6.257, 16.24], [10.65, 0.59, 15.229], [10.387, 3.397, 18.808], [7.715, 8.935, 15.901], [0.526, 5.932, 14.739], [1.378, 3.355, 13.831], [0.127, 3.904, 15.004], [7.759, 3.549, 18.783], [4.891, 9.981, 13.487], [6.911, 9.171, 14.323], [7.537, 1.943, 15.346], [5.245, 8.172, 12.408], [7.402, 8.639, 17.813], [2.207, 7.363, 12.225], [3.797, 7.364, 13.092], [4.276, 5.657, 13.544], [3.956, 0.629, 17.948], [5.34, 3.535, 16.697], [1.19, 4.339, 16.646], [1.092, 2.722, 17.771], [7.44, 6.024, 18.253]]}, "run_times": ["melt and quench of 2 cells with the learned potential PET-MAD, 64 runs (170 atoms): 3,708 to 6,446 s each on 4 vCPUs (AMD EPYC).", "r²SCAN relaxation, 128 runs (170 atoms): 111 to 1,023 s each on 16 vCPUs (AMD EPYC, Intel Xeon).", "HSE06 single point, 4 runs (170 atoms): 633 to 946 s each on 16 vCPUs (AMD EPYC, Intel Xeon)."]}